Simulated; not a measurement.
{"formula": "Ag2CdGeS4", "space_group": "Pmn2_1", "property": "Raman spectrum", "method": {"name": "harmonic modes at Γ, from force constants, Born charges and Raman tensors by perturbation theory in r²SCAN, with Placzek's formula for a powder's areas at 532 nm and 300 K, off resonance", "program": "The DFT code, with our own scripts for the modes, their symmetries and their areas", "known_error": "In our tests on 40 insulators, half of 110 measured Raman lines were met within 1.4%, and nine in ten within 7%; the line of largest area was the one that is measured strongest in 8 of 10 crystals (whose spectra we took from memory), and no efficiency was set against a measured one."}, "notes": ["Strongest means of largest area. Widths aren't calculated, and a narrow line may stand taller.", "Only a few kinds of bond are examined in naming a mode's motion, so it may also stretch others.", "The remaining notes are on the crystal's structure and ground state.", "r²SCAN puts Cu's and Ag's filled d levels too high, so such a compound's gap is typically 0.6 to 1.1 eV too narrow, and can close."], "caution": "Some of these results are doubtful; see the notes after them.", "structure": {"cell": {"a": 7.79, "b": 7.096, "c": 6.656}, "sites": [["Ag", "4b", 0.242, 0.1725, 0], ["Cd", "2a", 0, 0.3583, 0.4812], ["Ge", "2a", 0, 0.6734, 0.9847], ["S", "2a", 0, 0.3809, 0.8657], ["S", "2a", 0, 0.68, 0.319], ["S", "4b", 0.2317, 0.8308, 0.8778]], "relaxed_in": "r²SCAN", "starting_structure": "a calculated one from the Materials Project"}, "values": {"lines_allowed_by_symmetry": 45, "strongest_line_cm-1": 355, "strongest_line_percent_of_area": 41, "strongest_line_efficiency_1e-9_per_cm_per_sr": 3300, "total_efficiency_1e-9_per_cm_per_sr": 7800, "lines": [{"frequency_cm-1": 29, "symmetry": "A2", "area_percent_of_strongest": null, "kinetic_energy_and_motion": "Ag 87%"}, {"frequency_cm-1": 36, "symmetry": "B1", "area_percent_of_strongest": null, "kinetic_energy_and_motion": "Ag 44%, Cd 40%"}, {"frequency_cm-1": 37, "symmetry": "A1", "area_percent_of_strongest": null, "kinetic_energy_and_motion": "Ag 68%, Cd 16%"}, {"frequency_cm-1": 42, "symmetry": "A2", "area_percent_of_strongest": null, "kinetic_energy_and_motion": "Cd 63%, S 17%"}, {"frequency_cm-1": 45, "symmetry": "B2", "area_percent_of_strongest": null, "kinetic_energy_and_motion": "Ag 59%, Cd 30%"}, {"frequency_cm-1": 46, "symmetry": "A2", "area_percent_of_strongest": null, "kinetic_energy_and_motion": "Ag 90%"}, {"frequency_cm-1": 48, "symmetry": "A1", "area_percent_of_strongest": null, "kinetic_energy_and_motion": "Ag 62%, Cd 27%"}, {"frequency_cm-1": 49, "symmetry": "B1", "area_percent_of_strongest": null, "kinetic_energy_and_motion": "Ag 90%"}, {"frequency_cm-1": 61, "symmetry": "B2", "area_percent_of_strongest": "<1", "kinetic_energy_and_motion": "Ag 76%"}, {"frequency_cm-1": 66, "symmetry": "A2", "area_percent_of_strongest": "<1", "kinetic_energy_and_motion": "Ag 83%"}, {"frequency_cm-1": 68, "symmetry": "B1", "area_percent_of_strongest": "<1", "kinetic_energy_and_motion": "Ag 87%"}, {"frequency_cm-1": 70, "symmetry": "A1", "area_percent_of_strongest": 8, "kinetic_energy_and_motion": "Cd 44%, Ag 40%"}, {"frequency_cm-1": 73, "symmetry": "B2", "area_percent_of_strongest": "<1", "kinetic_energy_and_motion": "Cd 67%"}, {"frequency_cm-1": 79, "symmetry": "A1", "area_percent_of_strongest": "<1", "kinetic_energy_and_motion": "Cd 46%, Ag 28%, Ge 17%"}, {"frequency_cm-1": 92, "symmetry": "B2", "area_percent_of_strongest": "<1", "kinetic_energy_and_motion": "Ag 61%, Cd 33%"}, {"frequency_cm-1": 124, "symmetry": "B2", "area_percent_of_strongest": 1, "kinetic_energy_and_motion": "Ge 39%, Ag 25%, S 23%"}, {"frequency_cm-1": 130, "symmetry": "B1", "area_percent_of_strongest": 2, "kinetic_energy_and_motion": "S 29%, Cd 28%, Ge 25%"}, {"frequency_cm-1": 137, "symmetry": "A1", "area_percent_of_strongest": 2, "kinetic_energy_and_motion": "Ge 39%, S 26%, Ag 18%; shifts GeS₄ groups"}, {"frequency_cm-1": 137, "symmetry": "A2", "area_percent_of_strongest": "<1", "kinetic_energy_and_motion": "Ge 47%, S 28%, Cd 23%"}, {"frequency_cm-1": 142, "symmetry": "A1", "area_percent_of_strongest": 4, "kinetic_energy_and_motion": "Ge 38%, Ag 34%, S 22%"}, {"frequency_cm-1": 155, "symmetry": "B2", "area_percent_of_strongest": "<1", "kinetic_energy_and_motion": "Ge 46%, S 25%, Ag 17%"}, {"frequency_cm-1": 178, "symmetry": "A2", "area_percent_of_strongest": 15, "kinetic_energy_and_motion": "S 86%; turns GeS₄ groups"}, {"frequency_cm-1": 202, "symmetry": "B1", "area_percent_of_strongest": 7, "kinetic_energy_and_motion": "S 74%; bends GeS₄ groups"}, {"frequency_cm-1": 220, "symmetry": "A2", "area_percent_of_strongest": "<1", "kinetic_energy_and_motion": "S 90%; turns GeS₄ groups"}, {"frequency_cm-1": 221, "symmetry": "A1", "area_percent_of_strongest": 21, "kinetic_energy_and_motion": "S 87%; turns GeS₄ groups"}, {"frequency_cm-1": 222, "symmetry": "B1", "area_percent_of_strongest": "<1", "kinetic_energy_and_motion": "S 100%; turns GeS₄ groups"}, {"frequency_cm-1": 232, "symmetry": "B2", "area_percent_of_strongest": 1, "kinetic_energy_and_motion": "S 91%; turns GeS₄ groups"}, {"frequency_cm-1": 239, "symmetry": "B1", "area_percent_of_strongest": 2, "kinetic_energy_and_motion": "S 88%; turns GeS₄ groups"}, {"frequency_cm-1": 239, "symmetry": "A2", "area_percent_of_strongest": 3, "kinetic_energy_and_motion": "S 91%; bends GeS₄ groups"}, {"frequency_cm-1": 253, "symmetry": "A1", "area_percent_of_strongest": 10, "kinetic_energy_and_motion": "S 81%; stretches Cd–S and Ag–S"}, {"frequency_cm-1": 255, "symmetry": "B1", "area_percent_of_strongest": 7, "kinetic_energy_and_motion": "S 89%; bends GeS₄ groups"}, {"frequency_cm-1": 259, "symmetry": "B2", "area_percent_of_strongest": 4, "kinetic_energy_and_motion": "S 87%; bends GeS₄ groups"}, {"frequency_cm-1": 260, "symmetry": "A2", "area_percent_of_strongest": 4, "kinetic_energy_and_motion": "S 89%; bends GeS₄ groups"}, {"frequency_cm-1": 266, "symmetry": "A1", "area_percent_of_strongest": 13, "kinetic_energy_and_motion": "S 90%; bends GeS₄ groups"}, {"frequency_cm-1": 268, "symmetry": "B2", "area_percent_of_strongest": 3, "kinetic_energy_and_motion": "S 90%; bends GeS₄ groups"}, {"frequency_cm-1": 273, "symmetry": "B2", "area_percent_of_strongest": 2, "kinetic_energy_and_motion": "S 86%; bends GeS₄ groups"}, {"frequency_cm-1": 281, "symmetry": "A1", "area_percent_of_strongest": 11, "kinetic_energy_and_motion": "S 89%; bends GeS₄ groups"}, {"frequency_cm-1": 355, "symmetry": "A1", "area_percent_of_strongest": 100, "kinetic_energy_and_motion": "S 100%; stretches Ge–S symmetrically"}, {"frequency_cm-1": 355, "symmetry": "B2", "area_percent_of_strongest": 9, "kinetic_energy_and_motion": "S 99%; stretches Ge–S symmetrically"}, {"frequency_cm-1": 357, "symmetry": "B1", "area_percent_of_strongest": "<1", "kinetic_energy_and_motion": "S 70%, Ge 30%; stretches Ge–S antisymmetrically"}, {"frequency_cm-1": 365, "symmetry": "A2", "area_percent_of_strongest": 2, "kinetic_energy_and_motion": "S 69%, Ge 31%; stretches Ge–S antisymmetrically"}, {"frequency_cm-1": 371, "symmetry": "A1", "area_percent_of_strongest": 1, "kinetic_energy_and_motion": "S 71%, Ge 29%; stretches Ge–S antisymmetrically"}, {"frequency_cm-1": 377, "symmetry": "A1", "area_percent_of_strongest": 2, "kinetic_energy_and_motion": "S 71%, Ge 28%; stretches Ge–S antisymmetrically"}, {"frequency_cm-1": 379, "symmetry": "B2", "area_percent_of_strongest": "<1", "kinetic_energy_and_motion": "S 70%, Ge 30%; stretches Ge–S antisymmetrically"}, {"frequency_cm-1": 385, "symmetry": "B2", "area_percent_of_strongest": "<1", "kinetic_energy_and_motion": "S 68%, Ge 32%; stretches Ge–S antisymmetrically"}], "optical_modes_by_where_symmetry_allows_them": {"Raman": "10A2", "Raman and infrared": "13A1 + 9B1 + 13B2"}, "mean_electronic_permittivity": 6.28}, "ground_state": {"method": "r²SCAN", "program": "dft", "energy_above_hull_meV_per_atom": 0, "magnetic_order": "none"}, "notes_on_the_results": {"notes": ["Its lines under 50 cm⁻¹ aren't counted among the strongest, in the shares or in the efficiencies. They lie close to the laser's own line, and their areas go nearly as the inverse square of an unsure frequency. As calculated, and in percent of the strongest line above 50 cm⁻¹, those areas are 6 at 29, 2 at 36, 5 at 37, 2 at 42, 1 at 45, 1 at 46, under 1 at 48 and under 1 at 49 cm⁻¹.", "In the vibration at 355 cm⁻¹, with the largest move of an atom taken as 0.1 Å, the first-order changes of length include +0.08 to +0.10 Å for Ge–S (2.22 to 2.24 Å long), −0.04 Å for Ag–S (2.52 to 2.57 Å long) and −0.05 to −0.03 Å for Cd–S (2.52 to 2.58 Å long, and changing most at 2.56).", "With a least direct gap of only 1.08 eV in r²SCAN, the Raman strengths are rough, and in our test a gap of 1.2 eV gave ZnO the wrong strongest line. They grow fast as a gap narrows, so any error in the gap shows in them, and a laser of 2.33 eV that is near the real gap, or above it, gives other strengths, by resonance.", "Polar modes are given at their transverse frequencies, with only the Raman area that is scattered within about 15 cm⁻¹ of those. Their longitudinal and oblique waves scatter at other frequencies, up to 402 cm⁻¹, and are left out of the lines, the total and the shares.", "A separate calculation of its harmonic spectrum, by frozen waves, found no imaginary mode at its own wavevectors."]}, "run_times": {"this_property": ["r²SCAN DFPT Γ-point phonons, permittivity and Born charges with their ground state (16 atoms, 72 k-points, 294-point k-mesh for the density and further k-points of its own for the field's response): 6.5 min on 16 vCPUs (Intel Xeon).", "r²SCAN DFPT Raman tensors and χ⁽²⁾ with their ground state (16 atoms, 48 k-points, 448-point k-mesh for the density and further k-points of its own for the field's response): 30 min on 16 vCPUs (AMD EPYC).", "Together these used 9.6 vCPU-hours."]}}